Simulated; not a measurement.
{"formula": "ScPtGe", "space_group": "Pnma", "property": "plasma frequency and Fermi velocity", "method": {"name": "r²SCAN", "program": "The DFT code and BoltzTraP2 26.3.1", "known_error": "In our tests on 28 metals, its plasma frequencies missed the measured ones by 13% in the median and were mostly too high, most of all in the magnets Fe and FeSn, at 1.7 and 2.6 times the measured."}, "notes": ["BoltzTraP2 interpolated the bands from 3000 irreducible k-points. The sums over the Fermi surface are at 300 K, without spin–orbit coupling. The plasma frequency is Drude's, unscreened. All electrons are taken to have one mean free path λ, which isn't calculated. Correlations that make electrons heavier are left out."], "caution": "The crystal's structure or ground state is in some doubt; see the notes after the results.", "values": {"plasma_frequency_eV": 3.97, "rms_fermi_velocity_1e5_m_per_s": 5.39, "resistivity_times_mean_free_path_1e-16_ohm_m2": 17.8, "lowest_plasma_frequency_eV": 3.34, "highest_plasma_frequency_eV": 4.89, "resistivity_times_mean_free_path_along_best_axis_1e-16_ohm_m2": 11.4, "resistivity_times_mean_free_path_along_worst_axis_1e-16_ohm_m2": 29.3}, "structure": {"cell": {"a": 6.64, "b": 4.219, "c": 7.435}, "sites": [["Sc", "4c", 0.0016, 0.25, 0.2038], ["Pt", "4c", 0.2943, 0.25, 0.9167], ["Ge", "4c", 0.1943, 0.25, 0.5927]], "relaxed_in": "r²SCAN", "starting_structure": "a calculated one from the Materials Project"}, "ground_state": {"method": "r²SCAN", "program": "dft", "energy_above_hull_meV_per_atom": 0, "magnetic_order": "none"}, "notes_on_the_results": {"notes": ["The plasma frequency is 4.89 eV along b, 3.50 along a and 3.34 along c, with a root mean square of 3.97.", "The resistivity times λ is 11.4 × 10⁻¹⁶ Ω m² along b, 21.1 along a and 29.3 along c, with a harmonic mean of 17.8.", "The remaining notes are on the crystal's structure and ground state.", "Learned potentials relaxed some other structures of this formula and put them higher, and DFT didn't calculate them, so one may still be lower."]}, "run_times": {"this_property": ["r²SCAN single point with band energies, 11 runs (12 atoms, 224 k-points): from 8 s (bands at 75 k-points) to 40 s (bands at 1,134 k-points) on 16 vCPUs (AMD EPYC), summing to 4.0 min.", "BoltzTraP2, band interpolation and Boltzmann transport, 5 runs (12 atoms, 6 bands): from 4 s (75 irreducible k-points) to 67 s (3,000 irreducible k-points) on 4 vCPUs (AMD EPYC), summing to 90 s.", "Together these used 71 vCPU-minutes."]}}